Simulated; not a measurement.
{"molecule": "GaMe(SMe)", "what": "The cross section and rate for the ionisation of (methanethiolato)(methyl)gallium by electrons, with its polarisability, in the gas", "formula": "C2H6GaS", "ligands": {"Me": "methyl", "SMe": "methanethiolato"}, "about": "Each species is calculated as one molecule in vacuum, in its lowest form found. Molecules are chosen to fill series, and some have never been made.", "series": ["The ions of MMe(SMe), in the gas", "The ions of GaMeX, in the gas"], "method": {"structure": "The lowest form found of the neutral, a doublet, from starts that the learned potential OrbMol-v2 proposed. It was relaxed in ωB97X-D3(BJ), in PySCF.", "cross_section": "The binary-encounter-Bethe (BEB) model of Kim and Rudd (Phys. Rev. A 50, 3954), a formula with no fitted constant, on the binding and kinetic energies of Hartree–Fock orbitals from PySCF 2.15.1. Those are in def2-TZVP. The level with the largest share (98%) of the orbital that ωB97X-D3(BJ)'s ion lacks is moved to ωB97M-V's vertical ionisation energy, as is any that lies above that, and the others keep Hartree–Fock's energies, which are often too deep. The rates depend strongly on those levels, so they're rougher than the peak. It's the total over all the ions that a collision gives, but leaves out excitation followed by autoionisation. Orbitals of like energies are listed together. Atoms beyond Ne have that basis uncontracted, and SBKJC core potentials, after Huo and Kim (Chem. Phys. Lett. 319, 576). Ionisation from those cores is left out.", "on_G₀W₀'s_levels": "The same sum, on ωB97X-D3(BJ)'s orbitals in that basis, with their binding energies from PySCF's G₀W₀ (density-fitted, by analytic continuation), and with no level moved. Each estimates a band of the photoelectron spectrum, without spin–orbit coupling, though beyond about 20 eV a real band often breaks up into satellites. Levels that DFT puts deeper than 40 eV only keep DFT's energies, and are marked so. A level's make-up is Löwdin's, in the free atoms' orbitals. Each spin has levels of its own, which only roughly stand for the ion's multiplets.", "dipole_and_polarisability": "ωB97M-V without its VV10 term, in PySCF, with all electrons in x2c-TZVPPall and diffuse functions. The polarisability is the electronic part alone, from the dipole in small static fields."}, "checks_against_measurements": ["On 13 measured peak cross sections of main-group molecules (etchants, CO2 and halides of Si, Ga, Ge and Sn), BEB on Hartree–Fock's levels is off by a mean of 1.54 Å² (20.6%), and it misses the limits that were set beforehand (20% in values, 50% in their differences, and 85% of those with the right sign). Its mean signed error is -9.8%, and its largest is 3.71 Å². Its differences between related molecules are 38% off, and 10 of the 11 that are clearly not zero have the right sign. On those 13, BEB on G₀W₀'s levels is off by 22.7%, and misses the limits too. On 7 more (alcohols, oxides of nitrogen and C2H2), which are too few to judge, the two are off by 12.5% and 20.6%, or 16.1% and 19.5% with a rough value for SiMe4.", "The rates, and the cross sections away from the peak, aren't checked.", "On 240 measured photoelectron bands up to 20 eV, of 50 small closed-shell molecules with no metal (matched in order), G₀W₀ is off by a mean of 0.24 eV (1.6%) and at most 1.0 eV, which passes the limit of 3% that was set beforehand. On 58 measured first bands of closed shells, many with heavy atoms, G₀W₀ is off by a mean of 0.15 eV (1.3%) and at most 0.5 eV, which passes the limit of 3% that was set beforehand. Radicals' aren't checked.", "On 16 measured polarisabilities (of hydrides, halides, three metallocenes and OsO4), ωB97M-V is off by a mean of 0.31 Å³ (3.6%), which passes the limit of 6% that was set beforehand, as do its trends. It had no case like this one, so this counts as unchecked."], "vertical_ionisation_energy_eV": {"ωB97M-V": 7.38, "PBE0-D3(BJ)": 7.37, "r²SCAN-D4": 7.43, "B2GP-PLYP-D3(BJ)": 7.32, "CCSD(T)": 7.35}, "Hartree–Fock_orbitals_[binding_eV,kinetic_eV,electrons]": [[7.9, 22.2, 1, "moved to the ionisation energy"], [9.5, 20.0, 2], [10.0, 27.1, 1], [10.9, 27.9, 1], [12.2, 25.6, 1], [12.7, 25.9, 1], [14.0, 25.2, 1], [14.6, 25.0, 1], [15.0, 26.0, 4], [15.9, 25.0, 3], [16.3, 23.3, 1], [22.7, 25.1, 2], [25.2, 36.8, 2], [27.7, 28.2, 2], [31.9, 349.8, 10], [123.1, 166.8, 6], [179.1, 88.6, 2], [305.6, 435.9, 4]], "BEB_cross_section_Å²": {"8 eV": 0.106, "10 eV": 0.551, "12 eV": 1.45, "15 eV": 2.95, "20 eV": 5.94, "30 eV": 9.78, "50 eV": 12.6, "70 eV": 13.0, "100 eV": 12.4, "200 eV": 9.65, "500 eV": 5.71, "1000 eV": 3.51}, "its_peak": {"eV": 66, "Å²": 13.0}, "BEB_rate_coefficient_for_Maxwellian_electrons_m³_per_s": {"kT = 2 eV": {"value": 7.8e-16, "with_the_methods'_highest_and_lowest_ionisation_energies": [7.6e-16, 8e-16]}, "kT = 3 eV": {"value": 4.6e-15, "with_the_methods'_highest_and_lowest_ionisation_energies": [4.5e-15, 4.7e-15]}, "kT = 5 eV": {"value": 2.4e-14, "with_the_methods'_highest_and_lowest_ionisation_energies": [2.3e-14, 2.4e-14]}, "kT = 10 eV": {"value": 1e-13, "with_the_methods'_highest_and_lowest_ionisation_energies": [1e-13, 1e-13]}}, "on_G₀W₀'s_levels": {"G₀W₀_levels_[binding_eV,kinetic_eV,electrons,make-up]": [[7.5, 24.5, 1, "40% Ga 4p, 24% Ga 4s"], [9.1, 21.0, 2, "85% S 3p"], [9.7, 28.8, 1, "49% S 3p, 28% C 2p"], [10.3, 30.0, 1, "45% S 3p, 32% C 2p"], [11.7, 27.0, 1, "38% S 3p, 34% C 2p"], [12.1, 27.0, 1, "40% S 3p, 33% C 2p"], [13.3, 26.5, 1, "45% C 2p, 21% Ga 4s"], [13.8, 26.4, 1, "49% C 2p, 21% Ga 4s"], [14.2, 26.9, 4, "57% C 2p, 35% H 1s"], [14.9, 24.7, 4, "52% C 2p, 28% H 1s"], [19.9, 30.5, 2, "38% S 3s"], [22.2, 47.2, 2, "48% C 2s, 36% H 1s"], [24.0, 82.3, 2, "31% C 2s, 24% S 3s"], [25.9, 305.1, 2, "86% Ga 3d"], [25.9, 345.9, 8, "98% Ga 3d"], [105.1, 165.7, 6, "100% Ga 3p", "DFT's"], [155.9, 87.9, 2, "99% Ga 3s", "DFT's"], [279.7, 435.5, 4, "99% C 1s", "DFT's"]], "BEB_cross_section_Å²": {"8 eV": 0.0761, "10 eV": 0.604, "12 eV": 1.59, "15 eV": 3.32, "20 eV": 6.62, "30 eV": 10.8, "50 eV": 13.8, "70 eV": 14.1, "100 eV": 13.4, "200 eV": 10.5, "500 eV": 6.24, "1000 eV": 3.85}, "its_peak": {"eV": 66, "Å²": 14.1}, "BEB_rate_coefficient_for_Maxwellian_electrons_m³_per_s": {"kT = 2 eV": 8.3e-16, "kT = 3 eV": 5e-15, "kT = 5 eV": 2.6e-14, "kT = 10 eV": 1.2e-13}, "agreement": "Its first level, at 7.50 eV, is 2% above ωB97M-V's vertical ionisation energy. Its peak is 9% above that on Hartree–Fock's levels, and its rate at kT = 3 eV is 10% above theirs."}, "in_ωB97M-V": {"dipole_moment_D": 1.29, "mean_polarisability_Å³": 13.0}, "atoms_in_ωB97X-D3(BJ)_Å": "Ga 0.000 0.000 0.000; C 1.681 -0.601 -0.877; H 2.157 0.260 -1.354; H 2.354 -0.989 -0.108; H 1.504 -1.378 -1.620; C -1.530 2.050 1.875; S 0.154 1.835 1.223; H -2.263 2.084 1.070; H -1.785 1.250 2.569; H -1.551 3.000 2.410", "run_times": ["ωB97X-D3(BJ) relaxations of a neutral species, with its vibrations, and its single points in four functionals and with spin–orbit coupling, and its ions at that structure, its Hartree–Fock orbitals and its dipole in small fields, in PySCF (10 atoms): 597 s on 4 vCPUs (AMD EPYC).", "ωB97X-D3(BJ) single points of a neutral and its cation, with the neutral's Hartree–Fock orbitals and G0W0 levels, in PySCF (10 atoms): 102 s on 4 vCPUs (AMD EPYC)."]}